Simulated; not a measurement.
{"formula": "Cs2NaScF6", "space_group": "Fm-3m", "property": "band gap's change with temperature", "method": {"name": "the non-adiabatic theory of Allen, Heine and Cardona, with r²SCAN's electrons and harmonic phonons from displaced atoms in a supercell, and a learned potential's thermal expansion", "program": "VASP 6.6.1, with our DFT code for the Born charges, the electronic permittivity and the expansion's effect on the gap; UPET 0.3.1 for the learned potentials; phonopy 4.13.0 to test the phonons; and our own scripts for the force constants, the longest polar waves, Fröhlich's estimate and the expansion", "known_error": "In our tests on tetrahedral group IV, III–V and II–VI semiconductors, 12 slopes near 300 K were typically 12% off measurement, mostly too gentle, and 15 zero-point shifts 40% off (most against the values in Miglio et al., arXiv:2011.12765), mostly too large in size, but other crystals may err far more: in LiH the method missed nearly all of the gap's measured fall from 0 to 300 K."}, "notes": ["Each shift, and each change of the cell, is from the static crystal, whose atoms are at rest. A band edge's shift is positive upward in energy. The edges' wave vectors are the ground state's, and a real or warm crystal may order its valleys otherwise. Excitons, spin–orbit coupling and the phonons' anharmonicity are left out.", "The thermal expansion is by the quasi-harmonic approximation to first order, in the learned potential PET-OMAD, on a structure that the potential relaxed and DFT didn't. Its strains are put on the cell that is given, and DFT gives their effect on the gap.", "Such potentials' expansions are typically 10 to 20% off measurement, and sometimes far more.", "The phonons were calculated in one supercell, of 40 atoms and with one wave vector for its electrons, and interpolated to a mesh of 14×14×14, with a correction for longer polar waves.", "A broadening of the levels by 20 meV leaves the polar phonons' part of the slope unsure by about 20%, and usually too steep.", "Fröhlich's binding, αħω, is what the field of the polar phonons alone would give a carrier at its band edge, and is only for comparison. Its mass is the square of the mean of √m over directions and over the edge's bands, a polar phonon's energy from the edge.", "A band edge's k is in the reciprocal vectors of the cell that is given.", "The gap at 300 K is the ground state's gap plus the shift, so it has that gap's error.", "The remaining notes are on the crystal's structure and ground state.", "The gap of a halide in r²SCAN is typically 25 to 35% too narrow, by our tests."], "caution": "Some of these results are doubtful; see the notes after them.", "structure": {"cell": {"a": 8.823}, "sites": [["Cs", "8c", 0.25, 0.25, 0.25], ["Na", "4a", 0, 0, 0], ["Sc", "4b", 0.5, 0.5, 0.5], ["F", "24e", 0.2697, 0, 0]], "relaxed_in": "r²SCAN", "starting_structure": "a calculated one from the Materials Project"}, "values": {"slope_at_300_K_meV_per_K": -2.86, "zero_point_shift_meV": -1571, "shift_at_300_K_meV": -2048, "change_from_0_to_300_K_meV": -477, "band_gap_at_300_K_in_r²SCAN_eV": 5.63, "by_vibrations_at_a_fixed_lattice": {"slope_at_300_K_meV_per_K": -2.75, "zero_point_shift_meV": -1563, "shift_at_300_K_meV": -2022}, "by_thermal_expansion": {"slope_at_300_K_meV_per_K": -0.11, "zero_point_shift_meV": -8, "shift_at_300_K_meV": -26}, "valence_edge_at_a_fixed_lattice": {"at": "a point near k = (0.24, 0.24, 0.05)", "slope_at_300_K_meV_per_K": 1.02, "zero_point_shift_meV": 712, "shift_at_300_K_meV": 891}, "conduction_edge_at_a_fixed_lattice": {"at": "Γ", "slope_at_300_K_meV_per_K": -1.73, "zero_point_shift_meV": -851, "shift_at_300_K_meV": -1131}, "frohlich_coupling": {"hole": 22, "electron": 17}, "frohlich_binding_meV": {"hole": 914, "electron": 704}, "frohlich_mass_m_e": {"hole": 17, "electron": 9.8}, "mean_electronic_permittivity": 2.3, "mean_static_permittivity": 7.0, "mean_polar_phonon_meV": 41, "mean_phonon_meV": 26, "rms_displacement_along_one_axis_pm": {"F": {"0 K": 6.8, "300 K": 12.1}, "Na": {"0 K": 6.9, "300 K": 12.3}, "Sc": {"0 K": 4.4, "300 K": 8.9}, "Cs": {"0 K": 4.3, "300 K": 11.3}}, "volume_change_in_a_learned_potential_percent": {"0 K": 1.15, "300 K": 3.44}}, "ground_state": {"method": "r²SCAN", "program": "our DFT code", "energy_above_hull_meV_per_atom": 0, "band_gap_eV": 7.68, "magnetic_order": "none"}, "notes_on_the_results": {"notes": ["The zero-point shift is larger than 1.5 eV, far beyond any that we have tested, so it's doubtful.", "A second learned potential, PET-MAD, gives its own expansion, likewise of a structure that it relaxed, which moves the gap by −7 meV at 0 K and −23 meV at 300 K, with a slope of −0.089 meV/K.", "Halving that mesh moves the shifts at 0 and 300 K by 25 and 28 meV, and the slope by 0.02 meV/K.", "A hole couples so strongly that it may well trap itself, which this theory leaves out.", "An electron couples so strongly that it may well trap itself, which this theory leaves out.", "In VASP's runs for the vibrations, the gap between the wave vectors of the ground state's edges is 7.64 eV before any shift."]}, "run_times": {"this_property": ["Our DFT code, r²SCAN single point, 8 runs (10 atoms): from 4 s to 5 s (both of those: 6×6×6 k-mesh) on 4 vCPUs (AMD EPYC), summing to 37 s.", "Our DFT code, r²SCAN DFPT permittivity and Born charges with their ground state (10 atoms, 4×4×4 k-mesh, further k-points of its own for the field's response): 14 s on 4 vCPUs (AMD EPYC).", "The learned potential PET-OMAD, relaxation, and quasi-harmonic phonons in supercells (10-atom unit cell): 29 s on 4 vCPUs (Intel Xeon).", "Our DFT code, r²SCAN single point with band energies, 8 runs (10 atoms, 4×4×4 k-mesh): from 5 s to 6 s (both of those: bands at 25 k-points) on 4 vCPUs (AMD EPYC), summing to 43 s.", "The learned potential PET-MAD, relaxation, and quasi-harmonic phonons in supercells (10-atom unit cell): 62 s on 4 vCPUs (Intel Xeon)."]}}